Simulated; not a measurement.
{"formula": "Mg3PN", "space_group": "P2_1/m", "property": "Bader charges", "method": {"name": "r²SCAN, with Bader's analysis of the density", "program": "our DFT code", "known_error": "In our tests on over 100 crystals, our DFT code's and VASP's mean charges of an element differed by 0.01 e in the median, and by about 0.3 e at most, in perchlorates, where our DFT code's match a calculation with all the electrons."}, "notes": ["A Bader charge is not an oxidation state: in a salt it's usually smaller, and in an alloy it also counts how the atoms share the space.", "Our own script averages the atoms' charges, and gives any maximum of the density on a bond between two like atoms of a non-metal or metalloid to those atoms.", "The remaining notes are on the crystal's structure and ground state.", "The gap in r²SCAN is typically 20 to 30% too narrow, by our tests."], "caution": "The crystal's structure or ground state is in some doubt; see the notes after the results.", "values": {"mean_charges_e": {"Mg": 1.65, "P": -2.48, "N": -2.46}, "mean_basin_volumes_Å3": {"Mg": 6.3, "P": 42.4, "N": 27.8}}, "structure": {"cell": {"a": 6.432, "b": 4.092, "c": 7.117, "beta": 108.15}, "sites": [["Mg", "2e", 0.044, 0.25, 0.13], ["Mg", "2e", 0.3122, 0.25, 0.8415], ["Mg", "2e", 0.6883, 0.25, 0.6272], ["P", "2e", 0.4977, 0.25, 0.2524], ["N", "2e", 0.9938, 0.25, 0.8224]], "relaxed_in": "r²SCAN", "starting_structure": "a calculated one from the Alexandria database"}, "ground_state": {"method": "r²SCAN", "program": "our DFT code", "energy_above_hull_meV_per_atom": 77, "magnetic_order": "none"}, "notes_on_the_results": {"notes": ["The remaining notes are on the crystal's structure and ground state.", "The crystal lies 77 meV per atom above another structure of this formula, one built by analogy with a form of Ca₃AsN, in space group Pnma."]}, "run_times": {"this_property": ["Our DFT code, r²SCAN single point with Bader charges (10 atoms, 224 k-points): 16 s on 4 vCPUs (Intel Xeon)."]}}